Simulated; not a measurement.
{"formula": "MnCrSe4", "space_group": "P2/m", "property": "magnetic moments under pressure", "method": {"name": "r²SCAN+rVV10, from cells of slightly less and more volume with the shape and atoms relaxed, at 0 K", "program": "dft", "known_error": "In our tests of r²SCAN on three strongly magnetic metals, the net moment's fall with pressure was within 12% of the measured one in two of them, but three times too small in YFe₂, and in 29 crystals whose d ln m/d ln V was 1 or more, another meta-GGA found no magnetic order in half, and typically differed by a factor of two in the rest."}, "notes": ["Its molecules, chains or layers are only weakly bound to one another, so the modulus, and any slope per GPa, is rough.", "The remaining notes are on the crystal's structure and ground state.", "Without a U, r²SCAN+rVV10 can turn an insulating sulfide or selenide with moments into a metal, as r²SCAN did GaV₄S₈ in our tests, though most such metals had no gap in HSE06 either.", "r²SCAN+rVV10 can give a metal moments that are too large, or that the real one lacks, and can choose the wrong order."], "structure": {"cell": {"a": 5.651, "b": 3.551, "c": 6.134, "beta": 90.24}, "sites": [["Mn", "1a", 0, 0, 0], ["Cr", "1f", 0, 0.5, 0.5], ["Se", "2m", 0.2512, 0, 0.3331], ["Se", "2n", 0.247, 0.5, 0.8366]], "relaxed_in": "r²SCAN+rVV10", "starting_structure": "a calculated one from the Alexandria database"}, "values": {"log_moment_slope_with_log_volume": 0.47, "hydrostatic_bulk_modulus_GPa": 40.6}, "ground_state": {"method": "r²SCAN+rVV10", "program": "dft", "energy_above_hull_meV_per_atom": 1, "magnetic_order": "ferromagnetic"}, "notes_on_the_results": {"notes": ["With 2% less and more volume (steps of 0.02 in ln V), and the shape and atoms relaxed, in the same magnetic order, the pressure changes by +0.89 and −0.73 GPa, which is a bulk modulus of 40.6 GPa. Each 1% of volume changes a by 0.70%, b by 0.15% and c by 0.15%, and the angles too.", "The integral of the spin density's size, which is 1.27 μB per atom, changes by −0.95% when squeezed and by +0.93% when stretched, so d ln m/d ln V is 0.47. The net moment changes by +0.007 and −0.010 μB per formula unit."]}, "run_times": {"this_property": ["r²SCAN+rVV10 relaxation in a fixed cell, 9 runs (6 atoms, 672 k-points, spin-polarised): from 17 s (1 step) to 32 s (4 steps) on 16 vCPUs (AMD EPYC), summing to 4.2 min."]}}